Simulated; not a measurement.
{"formula": "NaLiBaSn", "space_group": "F-43m", "property": "band gap", "method": {"name": "HSE06, without phonons or spin–orbit coupling, but for the values that name the coupling", "program": "dft", "known_error": "In our tests HSE06 closed several narrow gaps, of up to 0.3 eV, and an optical one of 0.75 eV. A zero can also be false where the real crystal has a lower symmetry."}, "structure": {"cell": {"a": 7.668}, "sites": [["Na", "4a", 0, 0, 0], ["Li", "4b", 0.5, 0.5, 0.5], ["Ba", "4c", 0.25, 0.25, 0.25], ["Sn", "4d", 0.75, 0.75, 0.75]], "relaxed_in": "r²SCAN", "starting_structure": "a calculated one from the Alexandria database"}, "values": {"band_gap_eV": 0.0, "band_gap_with_spin_orbit_eV": 0.0}, "ground_state": {"method": "r²SCAN", "program": "dft", "energy_above_hull_meV_per_atom": 51, "band_gap_eV": 0.0, "band_gap_with_spin_orbit_eV": 0.0, "magnetic_order": "none"}, "notes_on_the_results": {"notes": ["The valence and conduction bands overlap, by at least 0.35 eV.", "When HSE06 is made self-consistent with spin–orbit coupling, any gap is still under 0.05 eV."]}, "run_times": {"this_property": ["HSE06 single point with band energies (4 atoms, 5×5×5 k-mesh, bands at 2 k-points): 12 s on 16 vCPUs (Intel Xeon).", "HSE06+SOC single point with band energies (4 atoms, 5×5×5 k-mesh, bands at 1 k-point): 66 s on 16 vCPUs (Intel Xeon).", "Together these used 21 vCPU-minutes."]}}